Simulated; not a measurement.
{"title": "Cl* + H* → HCl(g), at the two atoms of one dimer (Si–Cl and Si–H) on Si₀.₅Ge₀.₅(001)-2×1", "sort": "recombinative desorption", "process": "epitaxy on Si₀.₅Ge₀.₅ from the vapour, or its doping, pretreatment or contamination", "equation": "Cl* + H* → HCl(g)", "surface": "Si₀.₅Ge₀.₅(001)-2×1: rows of dimers, eight to a cell. It is clean but for the reacting site. The site is the two atoms of one dimer (Si and Si), of which the first bears Cl and the second H. In the equation, * marks a group on the surface.", "series": [{"series": "recombinative desorption, as the crystal changes (reaction: Cl* + H* → HCl(g); face: (001)-2×1; cover of the other sites: none; site: the two atoms of one dimer)", "what_changes": "the crystal", "here": "Si₀.₅Ge₀.₅, at the two atoms of one dimer (Si–Cl and Si–H)"}, {"series": "recombinative desorption, as the strain changes (reaction: Cl* + H* → HCl(g); crystal: Si₀.₅Ge₀.₅; face: (001)-2×1; cover of the other sites: none; at the two atoms of one dimer (Si–Cl and Si–H))", "what_changes": "the strain", "here": "none"}, {"series": "recombinative desorption, as the reaction changes (crystal: Si₀.₅Ge₀.₅; face: (001)-2×1; cover of the other sites: none; site: the two atoms of one dimer)", "what_changes": "the reaction", "here": "Cl* + H* → HCl(g), at the two atoms of one dimer (Si–Cl and Si–H)"}, {"series": "recombinative desorption, as the cover of the other sites changes (reaction: Cl* + H* → HCl(g); crystal: Si₀.₅Ge₀.₅; face: (001)-2×1; at the two atoms of one dimer (Si–Cl and Si–H))", "what_changes": "the cover of the other sites", "here": "none"}, {"series": "recombinative desorption, as the site changes (reaction: Cl* + H* → HCl(g); crystal: Si₀.₅Ge₀.₅; face: (001)-2×1; cover of the other sites: none)", "what_changes": "the site", "here": "at the two atoms of one dimer (Si–Cl and Si–H)"}], "method": {"slab": "The slab has 7 atomic layers, and was built at the weighted mean of the r²SCAN+rVV10 lattice constants of Si and Ge. Its atoms are in one fixed random arrangement, apart from the site's, and other arrangements would give other values. Its lowest two layers are held, as is the underside's ending of H. The top's reconstruction and cover were chosen, and weren't tested against others. For this record DFT relaxed all but the 64 held atoms of the slab's 146 (Ge₅₅Si₅₇H₃₃Cl), in a periodic cell of 15.69 by 15.69 Å at 90° (2.46 nm²) that is 25 Å high.", "dft": "Plane-wave PAW DFT in our DFT code, with a cutoff of 510 eV (around which the plane waves fade out), the single k-point (0.25, 0.25), Gaussian smearing of 0.02 eV and a dipole correction. Each gas is one molecule in a box, at the same cutoff. Structures were converged on r²SCAN+rVV10's own forces, to 0.03 eV/Å unless a doubt says otherwise, by our optimiser, in which a learned potential only chooses the next point. Each energy is then a single point with a search for lower electronic states, magnetic ones included. The values in HSE06-D3(BJ), rev-vdW-DF2 and RPBE are such single points on r²SCAN+rVV10's structures, and not those methods' own minima or saddles. RPBE has no dispersion term, so can put a state that dispersion binds, as it does a large adsorbed molecule, far too high.", "search": "Paths were searched with the potential PET-MAD (PET-MAD-S 1.6, learned from r²SCAN without spin), with D3(BJ) added. From 3 choices of reacting atoms it relaxed 95 poses with the bonds half made, tried to climb from 3 of them to saddles, and drove the bonds from 10 other starts, and found 4 paths, repeats included. One of the lowest paths was then tried in DFT. Each saddle has a negative curvature in DFT, and was followed down on both sides. A lower path, or another reaction altogether, may exist.", "zero_point_terms": "They are harmonic, from the vibrations of 8 atoms at and around the reacting bonds, with all the others held. Each is for r²SCAN+rVV10's own states, and needn't suit a method whose value is between others."}, "known_errors": ["This sort of step missed our check against measurements. Against 6 measured barriers to the desorption of H₂ from Si, Ge and diamond, and of HCl and HBr from Ge, with zero-point terms added and the lowest of our mechanisms for each, r²SCAN+rVV10 was off by 0.33 eV on average (15% of their mean size), and too high in 4. On the same structures the error was 0.34 eV (15%) in HSE06-D3(BJ), 0.43 eV (19%) in rev-vdW-DF2, 0.49 eV (21%) in RPBE. Of 8 differences over 0.3 eV between those cases, r²SCAN+rVV10 had the right sign in 8, and was off by 0.63 eV (39%) on average. Most of the references rest on desorption peaks with an assumed prefactor, and are uncertain by about 15%. The largest misses, on diamond, are each for one mechanism. ", "In 94 random steps of this kind, a second search with two to four times the tries found a path more than 0.1 eV lower, or one with no barrier, in 6, where barriers averaged 1.0 eV. Six slower ones hadn't ended, and neither search can find a mechanism that wasn't among its routes.", "On our structures, mostly of non-metals, VASP's single points repeated 133 of r²SCAN+rVV10's barriers to 0.008 eV on average (1% of their mean size), and 159 reaction energies to 0.012 eV (1%). A finer k-mesh moved such values by under 0.01 eV on average (under 1%), and by 0.17 eV at most.", "Energies are electronic ones, extrapolated to no smearing, with no zero-point, thermal or entropy terms and no spin–orbit coupling. They hold for this slab and coverage, and the slab's size wasn't varied for this case."], "doubts": ["Some of these results are doubtful; see the notes after them."], "reacting_bonds": {"site_and_mechanism": "the two groups join and leave", "bonds_to_form": ["Cl146–H145"], "bonds_to_break": ["Si12–H145"], "pairs_that_the_search_drew_together": ["Si11–H145"], "bonds_free_to_break_or_stay": ["Si11–Cl146"]}, "outcome": "One saddle was found on the path.", "values": [{"quantity": "barrier", "definition": "The energy of the saddle less that of the surface before the step.", "eV": {"r²SCAN+rVV10": 2.85, "HSE06-D3(BJ)": 2.76, "rev-vdW-DF2": 2.55, "RPBE": 2.49}, "agreement": "The slab's 3 methods with dispersion span 0.30 eV, or 11% of r²SCAN+rVV10's value.", "zero_point_term_to_add_eV": {"r²SCAN+rVV10": -0.06}}, {"quantity": "reverse barrier", "definition": "The energy of the saddle less that of the path's end.", "eV": {"r²SCAN+rVV10": 0.05, "HSE06-D3(BJ)": 0.06, "rev-vdW-DF2": 0.05, "RPBE": -0.07}, "agreement": "The slab's 3 methods with dispersion span 0.01 eV. RPBE, without dispersion, has the opposite sign to r²SCAN+rVV10.", "zero_point_term_to_add_eV": {"r²SCAN+rVV10": 0.0}}, {"quantity": "largest rise", "definition": "Each method's own largest rise from one state to a later one, between the reactants and the products, among the states that it calculated. In r²SCAN+rVV10 it's from the surface before the step to the products apart.", "eV": {"r²SCAN+rVV10": 2.86, "HSE06-D3(BJ)": 2.77, "rev-vdW-DF2": 2.55, "RPBE": 2.57}, "agreement": "The slab's 3 methods with dispersion span 0.31 eV, or 11% of r²SCAN+rVV10's value.", "zero_point_term_to_add_eV": {"r²SCAN+rVV10": -0.08}}, {"quantity": "reaction energy", "definition": "The energy of the products apart less that of the surface before the step. It's negative where the step releases energy. The surface after is the lowest of 3 relaxed forms.", "eV": {"r²SCAN+rVV10": 2.86, "HSE06-D3(BJ)": 2.77, "rev-vdW-DF2": 2.55, "RPBE": 2.24}, "agreement": "The slab's 3 methods with dispersion agree on the sign, and span 0.31 eV, or 11% of r²SCAN+rVV10's value. RPBE, without dispersion, has the same sign as r²SCAN+rVV10.", "zero_point_term_to_add_eV": {"r²SCAN+rVV10": -0.08}}, {"quantity": "reaction energy before anything leaves", "definition": "The energy of the path's end less that of the surface before the step.", "eV": null, "withheld_because": ["At the path's end three neighbouring dimers tilt alike, unlike those of the surface after the step."]}, {"quantity": "desorption energy of what leaves", "definition": "The energy of the products apart less that of the path's end. It includes the surface's relaxation afterwards, and no barrier to it was searched for.", "eV": null, "withheld_because": ["At the path's end three neighbouring dimers tilt alike, unlike those of the surface after the step."]}], "rate_constants": {"about": "log₁₀ of rates in s⁻¹ over one saddle at one site, by harmonic transition-state theory. Each takes its method's energies, and r²SCAN+rVV10's quantum vibrations of the atoms that the zero-point terms cover, with those under 50 cm⁻¹ raised to that. The spread is that of the methods with dispersion. It isn't the whole error, since tunnelling, other paths, anharmonic motion and the other atoms' entropy are left out. None is given where a barrier is too low for the theory, or from a molecule that the method binds by under 3kT. They haven't been checked against measurements, and aren't rates of growth or etching.", "tables": [{"of": "From the surface before the step over the saddle.", "rates": [{"celsius": 400, "log10_per_second": {"r²SCAN+rVV10": -6.4, "HSE06-D3(BJ)": -5.8, "rev-vdW-DF2": -4.2, "RPBE": -3.8}, "spread_in_decades": 2.2}, {"celsius": 600, "log10_per_second": {"r²SCAN+rVV10": -1.5, "HSE06-D3(BJ)": -1.0, "rev-vdW-DF2": 0.2, "RPBE": 0.5}, "spread_in_decades": 1.7}, {"celsius": 800, "log10_per_second": {"r²SCAN+rVV10": 1.6, "HSE06-D3(BJ)": 2.0, "rev-vdW-DF2": 3.0, "RPBE": 3.3}, "spread_in_decades": 1.4}, {"celsius": 1000, "log10_per_second": {"r²SCAN+rVV10": 3.7, "HSE06-D3(BJ)": 4.1, "rev-vdW-DF2": 4.9, "RPBE": 5.1}, "spread_in_decades": 1.2}]}]}, "notes": ["Where two minima follow each other on the path, the saddle between them wasn't located. They can differ in conformation or in bonding.", "Some of this surface's bare mixed dimers have Si up, as a row's tilts were started alternating. ", "HSE06-D3(BJ)'s values are less sure, since the program warned of the surface before the step, the saddle, the path's end and the surface after the step (dispersion reference change)."], "states": {"about": "All of these are r²SCAN+rVV10's, unless a key names another method. An atom's number is its place in the cell, and a bonded neighbour is any atom within about 1.3 times the sum of the covalent radii, which at a saddle can be a mere contact. Energies count from the surface before the step, with any arriving gas far away. An imaginary wavenumber is from DFT's curvature along a direction that the optimiser's model gave, so its size is a lower limit. Stiff vibrations are the harmonic ones above 1300 cm⁻¹, of the atoms around the reacting bonds alone. Bader's charges are left out where their basins were doubtful, and on a slab with covalent bonds between like atoms, where their signs can mislead. Löwdin's are on another scale, and are too positive by the electrons that their orbitals miss, as their mean shows. A slab's gap and edges are those of the whole thin slab at its k-points, surface states and underside included, so they aren't the material's own. Those points omit Γ, so they can overstate even the slab's gap, and serve only to compare states. Where a molecule has no bound empty level, its LUMO is a state of its box. The dipole is the whole cell's, and is positive where its positive end is on top.", "in_order": [{"state": "the surface before the step", "is": "a minimum", "energy_eV": 0.0, "lengths_Å": {"Cl146–H145": 3.66, "Si12–H145": 1.49, "Si11–H145": 3.19, "Si11–Cl146": 2.08}, "stiff_vibrations_per_cm": [2165], "bonded_neighbours_Å": {"Si11": "Cl146 2.08, Si27 2.37, Si12 2.40, Ge23 2.41", "Si12": "H145 1.49, Si11 2.40, Ge28 2.40, Ge24 2.40", "H145": "Si12 1.49", "Cl146": "Si11 2.08"}, "loewdin_charges_e": {"Si11": 0.41, "Si12": 0.18, "H145": -0.04, "Cl146": -0.24, "mean of all atoms": 0.04}, "gap_eV": {"r²SCAN+rVV10": 0.65, "HSE06-D3(BJ)": 1.01}, "band_edges_from_the_vacuum_eV": {"r²SCAN+rVV10": {"highest_filled": -5.32, "lowest_empty": -4.67}, "HSE06-D3(BJ)": {"highest_filled": -5.46, "lowest_empty": -4.44}}, "dipole_e_Å": -0.33}, {"state": "the path's start", "is": "a minimum", "energy_eV": 0.0, "lengths_Å": {"Cl146–H145": 3.66, "Si12–H145": 1.49, "Si11–H145": 3.19, "Si11–Cl146": 2.08}}, {"state": "the saddle", "is": "a saddle", "energy_eV": 2.85, "lengths_Å": {"Cl146–H145": 1.28, "Si12–H145": 4.39, "Si11–H145": 3.55, "Si11–Cl146": 3.47}, "angles_deg": {"Si12–H145–Cl146": 106, "Si11–Cl146–H145": 83}, "imaginary_wavenumber_per_cm": 23, "stiff_vibrations_per_cm": [2936], "bonded_neighbours_Å": {"Si11": "Si12 2.29, Si27 2.34, Ge23 2.38", "Si12": "Si11 2.29, Ge24 2.44, Ge28 2.44", "H145": "Cl146 1.28", "Cl146": "H145 1.28"}, "loewdin_charges_e": {"Si11": 0.24, "Si12": -0.08, "H145": 0.29, "Cl146": -0.16, "mean of all atoms": 0.04}, "gap_eV": {"r²SCAN+rVV10": 0.51, "HSE06-D3(BJ)": 0.86}, "dipole_e_Å": -0.11}, {"state": "intermediate 1", "is": "a minimum", "energy_eV": 2.81, "lengths_Å": {"Cl146–H145": 1.28, "Si12–H145": 5.67, "Si11–H145": 4.31, "Si11–Cl146": 3.81}}, {"state": "the path's end", "is": "a minimum", "energy_eV": 2.8, "lengths_Å": {"Cl146–H145": 1.29, "Si12–H145": 4.94, "Si11–H145": 3.01, "Si11–Cl146": 3.91}, "stiff_vibrations_per_cm": [2798], "bonded_neighbours_Å": {"Si11": "Si12 2.28, Si27 2.34, Ge23 2.39", "Si12": "Si11 2.28, Ge24 2.43, Ge28 2.44", "H145": "Cl146 1.29", "Cl146": "H145 1.29"}, "loewdin_charges_e": {"Si11": 0.21, "Si12": -0.05, "H145": 0.24, "Cl146": -0.16, "mean of all atoms": 0.03}, "gap_eV": {"r²SCAN+rVV10": 0.52, "HSE06-D3(BJ)": 0.86}, "dipole_e_Å": -0.33}, {"state": "the surface after the step", "is": "a minimum", "bonded_neighbours_Å": {"Si11": "Si12 2.33, Si27 2.39, Ge23 2.43", "Si12": "Si11 2.33, Ge24 2.37, Ge28 2.38"}, "loewdin_charges_e": {"Si11": -0.1, "Si12": 0.26, "mean of all atoms": 0.03}, "gap_eV": {"r²SCAN+rVV10": 0.62, "HSE06-D3(BJ)": 0.98}, "band_edges_from_the_vacuum_eV": {"r²SCAN+rVV10": {"highest_filled": -5.25, "lowest_empty": -4.64}, "HSE06-D3(BJ)": {"highest_filled": -5.38, "lowest_empty": -4.4}}, "dipole_e_Å": -0.26}, {"state": "the leaving gas", "is": "a molecule of HCl", "lengths_Å": {"Cl146–H145": 1.28}, "stiff_vibrations_per_cm": [2970], "bonded_neighbours_Å": {"H145": "Cl146 1.28", "Cl146": "H145 1.28"}, "loewdin_charges_e": {"H145": 0.28, "Cl146": -0.19, "mean of all atoms": 0.05}, "homo_lumo_gap_eV": {"r²SCAN+rVV10": 7.77, "HSE06-D3(BJ)": 8.29}}]}, "structures": {"about": "Positions in Å of the reacting groups and the atoms that hold them, with the vacuum along +z. The slab is periodic in its plane, so two bonded atoms may be printed a cell apart. The minima and saddles are r²SCAN+rVV10's.", "the path's start": "Si11 8.71 7.95 15.15; Si12 11.11 7.89 15.15; Ge23 7.96 5.96 14.01; Ge24 11.68 5.84 14.04; Si27 8.01 9.83 13.89; Ge28 11.68 9.87 13.91; H145 11.56 7.96 16.57; Cl146 7.93 8.03 17.07", "the saddle": "Si11 9.03 7.93 14.69; Si12 11.21 7.91 15.38; Ge23 7.94 5.92 14.04; Ge24 11.67 5.89 14.08; Si27 8.00 9.87 13.89; Ge28 11.67 9.84 13.95; H145 7.67 7.78 17.96; Cl146 6.68 8.14 17.23", "the path's end": "Si11 9.05 7.93 14.69; Si12 11.23 7.91 15.34; Ge23 7.94 5.92 14.05; Ge24 11.69 5.88 14.08; Si27 8.00 9.87 13.91; Ge28 11.68 9.85 13.94; H145 6.34 7.42 15.91; Cl146 5.76 8.16 16.79"}, "notes_on_the_results": {"doubts": ["At the top saddle the reacting dimer tilts as both of its neighbours in the row do, where the clean face's alternate. A second search, with the bare dimers tilted the other way, gave no sound path that was clearly lower.", "At the saddle none of the step's own bonds is clearly forming or breaking: each is either well beyond a bond's length or little changed by the unstable mode, in which H145 moves most. So it's either a very loose saddle or that of another motion on the way, such as a group's turning. Values that rest on it are this path's, and a better path may lie lower."]}, "run_times": ["relaxations with the learned potential PET-MAD and D3(BJ) (146 atoms): 70 s on 8 vCPUs (AMD EPYC).", "r²SCAN+rVV10 relaxation in our DFT code, with the learned potential PET-MAD choosing the steps, 10 runs (144 to 146 atoms): 89 to 384 s each on 16 vCPUs (AMD EPYC, Intel Xeon).", "r²SCAN+rVV10 single point in our DFT code, with a search for lower electronic states, 18 runs (144 to 146 atoms): 250 to 753 s each on 16 vCPUs (AMD EPYC, AMD EPYC 9755, Intel Xeon).", "search for the step's paths with the learned potential PET-MAD and D3(BJ), 2 runs (146 atoms): 3,007 to 4,848 s each on 16 vCPUs (AMD EPYC).", "r²SCAN+rVV10 search for saddles and their ends in our DFT code, with the learned potential PET-MAD choosing the steps, 2 runs (146 atoms): 22,436 to 34,178 s each on 16 vCPUs (AMD EPYC, Intel Xeon).", "r²SCAN+rVV10 relaxation of a molecule in our DFT code, with the learned potential PET-MAD choosing the steps, 2 runs (2 atoms): 18 to 31 s each on 8 vCPUs (AMD EPYC, AMD EPYC 9755).", "r²SCAN+rVV10 single point of a molecule in our DFT code, with a search for lower electronic states, 2 runs (2 atoms): 23 to 31 s each on 8 vCPUs (AMD EPYC, AMD EPYC 9755).", "rev-vdW-DF2 single point of a molecule in our DFT code, with a search for lower electronic states, 2 runs (2 atoms): 11 to 18 s each on 8 vCPUs (AMD EPYC, AMD EPYC 9755).", "RPBE single point of a molecule in our DFT code, with a search for lower electronic states, 2 runs (2 atoms): 6 to 18 s each on 8 vCPUs (AMD EPYC, Intel Xeon).", "HSE06-D3(BJ) single point of a molecule in our DFT code, with a search for lower electronic states, 2 runs (2 atoms): 11 to 29 s each on 8 vCPUs (AMD EPYC, Intel Xeon).", "rev-vdW-DF2 single point in our DFT code, with a search for lower electronic states, 3 runs (144 to 146 atoms): 205 to 252 s each on 16 vCPUs (Intel Xeon).", "RPBE single point in our DFT code, with a search for lower electronic states, 3 runs (144 to 146 atoms): 107 to 142 s each on 16 vCPUs (AMD EPYC, Intel Xeon).", "HSE06-D3(BJ) single point in our DFT code, with a search for lower electronic states (146 atoms): 1,084 s on 16 vCPUs (AMD EPYC).", "rev-vdW-DF2 single points on 3 structures in our DFT code, with a search for lower electronic states (146 atoms): 859 s on 16 vCPUs (AMD EPYC 9755).", "RPBE single points on 3 structures in our DFT code, with a search for lower electronic states (146 atoms): 385 s on 16 vCPUs (AMD EPYC).", "HSE06-D3(BJ) single points on 3 structures in our DFT code, with a search for lower electronic states (146 atoms): 2,804 s on 16 vCPUs (AMD EPYC).", "r²SCAN+rVV10 force constants by finite differences in our DFT code, 5 runs (144 to 146 atoms): 716 to 2,423 s each on 16 vCPUs (AMD EPYC, AMD EPYC 9755, Intel Xeon).", "r²SCAN+rVV10 force constants by finite differences in our DFT code, 2 runs (2 atoms): 22 to 71 s each on 8 vCPUs (AMD EPYC, AMD EPYC 9755).", "HSE06-D3(BJ) single point in our DFT code, with a search for lower electronic states, 2 runs (144 to 146 atoms): 32 to 34 s each on one H100."]}